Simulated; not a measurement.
{"formula": "Ir5CuZn6", "space_group": "Cmmm", "property": "electric field gradients and quadrupole couplings", "method": {"name": "r²SCAN", "program": "dft", "known_error": "These runs use's own PAW data, which differ from the ground state's."}, "notes": ["The gradients are for atoms at rest. Vzz is the tensor's principal value of largest size. A coupling is the size of eQVzz/h, for the isotope's tabulated quadrupole moment Q (Stone, IAEA, INDC(NDS)-0833, 2021). A site's number counts its element's sites in the structure's order.", "Spin–orbit coupling is left out, which can move the gradients at and beside Ir. In our tests it moved some heavy elements' by next to nothing, and Bi's in Bi₂Se₃ by over half."], "caution": "Some of these results are doubtful; see the notes after them.", "structure": {"cell": {"a": 4.206, "b": 12.619, "c": 6.052}, "sites": [["Ir", "2a", 0, 0, 0], ["Ir", "4i", 0, 0.3358, 0], ["Ir", "4j", 0, 0.3352, 0.5], ["Cu", "2d", 0, 0, 0.5], ["Zn", "4l", 0, 0.5, 0.2534], ["Zn", "8n", 0, 0.1665, 0.2499]], "relaxed_in": "r²SCAN", "starting_structure": "a calculated one from the Alexandria database"}, "values": {"sites": {"Ir1": {"Vzz_1e21_V_per_m2": 8.51, "asymmetry": 0.08, "Vzz_axis": "along c", "isotope": "191Ir", "quadrupole_coupling_size_MHz": 168, "highest_NQR_line_MHz": 84.0}, "Ir2": {"Vzz_1e21_V_per_m2": 0.97, "asymmetry": 0.48, "Vzz_axis": "along b", "isotope": "191Ir", "quadrupole_coupling_size_MHz": 19.1, "highest_NQR_line_MHz": 9.93}, "Ir3": {"Vzz_1e21_V_per_m2": -2.49, "asymmetry": 0.2, "Vzz_axis": "along c", "isotope": "191Ir", "quadrupole_coupling_size_MHz": 49.2, "highest_NQR_line_MHz": 24.7}, "Cu": {"Vzz_1e21_V_per_m2": 0.54, "asymmetry": 0.34, "isotope": "63Cu", "quadrupole_coupling_size_MHz": 2.87, "highest_NQR_line_MHz": 1.46}, "Zn1": {"Vzz_1e21_V_per_m2": 3.1, "asymmetry": 0.55, "isotope": "67Zn", "quadrupole_coupling_size_MHz": 9.14, "highest_NQR_line_MHz": 2.61}, "Zn2": {"Vzz_1e21_V_per_m2": 2.1, "asymmetry": 0.29, "isotope": "67Zn", "quadrupole_coupling_size_MHz": 6.21, "highest_NQR_line_MHz": 1.83}}}, "ground_state": {"method": "r²SCAN", "program": "dft", "energy_above_hull_meV_per_atom": 40, "magnetic_order": "none"}, "notes_on_the_results": {"notes": ["At Ir2, a coarser mesh of k-points changes the gradient by 7%.", "At Ir3, a coarser mesh of k-points changes the gradient by 9%.", "By Löwdin's projections in the DFT code, Ir1's d orbitals hold 8.52 electrons, and dxy + dx²−y² − (dxz + dyz)/2 − dz² is −0.18, with z along the axis of Vzz; Ir2's d orbitals hold 8.46 electrons, and dxy + dx²−y² − (dxz + dyz)/2 − dz² is +0.01, with z along the axis of Vzz; Ir3's d orbitals hold 8.53 electrons, and dxy + dx²−y² − (dxz + dyz)/2 − dz² is +0.08, with z along the axis of Vzz. These counts move charge from anions to cations, so they compare only between sites with like neighbours, and to about 0.03 electron. A positive imbalance makes Vzz more positive, but uneven p orbitals, which aren't counted, often outweigh it.", "The gradient at Ir1, Ir2 and Ir3 is less sure than the known error says.", "At Cu, Zn1 and Zn2, a coarser mesh of k-points may change the gradient by up to a quarter, or by 0.04 × 10²¹ V/m² where it is small."]}, "run_times": {"this_property": ["r²SCAN single point with electric field gradients (12 atoms, 1,152 k-points): 2.0 min on 4 vCPUs (Intel Xeon).", "r²SCAN single point with electric field gradients on a coarser k-mesh as a check (12 atoms, 540 k-points): 68 s on 4 vCPUs (Intel Xeon).", "r²SCAN single point (12 atoms, 540 k-points): 92 s on 4 vCPUs (Intel Xeon).", "Together these used 19 vCPU-minutes."]}}